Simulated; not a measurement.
{"formula": "BiRhS", "space_group": "P2_13", "property": "Seebeck coefficient against doping and temperature", "of": {"carriers": "holes"}, "method": {"name": "Boltzmann equation at a constant relaxation time, on HSE06's bands with spin–orbit coupling, as our own script fitted them to its levels and r²SCAN's", "program": "The DFT code and BoltzTraP2 26.3.1", "known_error": "In our tests on 16 doped crystals with gaps under 1 eV in r²SCAN, it missed 66 measured coefficients by 20 μV/K in the median, and nine in ten by under 70."}, "notes": ["BoltzTraP2 interpolated the bands from 288 k-points that symmetry leaves distinct, and misses further points near the edges by about 2 meV.", "Each mass is that of one parabolic band with as many holes and the same conductivity or Seebeck coefficient. Those are of the holes alone, and count the undoped crystal's own among them.", "While one sign of carrier conducts, the coefficient depends on how the relaxation time changes with energy, and not on its length. The second set of values has scattering in proportion to the density of states, which in doped crystals missed measurements by more, nearly always falling short, and sometimes had the wrong sign.", "The highest power factor is sought among the dopings of 10¹⁷ to 10²¹ per cm³ that give the coefficient the carriers' own sign, and leave the Fermi level within 0.5 eV of the gap.", "Doping only moves the Fermi level in the static crystal's bands, which is crude at 10²¹ per cm³. Phonon drag and polarons are left out, and whether the crystal can be so doped or so heated isn't calculated.", "The remaining notes are on the crystal's structure and ground state.", "Without spin–orbit coupling, the gap in r²SCAN of a compound of Pb, Bi or Po can be far wider than the real one, as it is in PbTe and Bi₂Te₃.", "With spin–orbit coupling a gap in r²SCAN is usually too narrow, so it needn't be nearer the real one than the gap without."], "values": {"net_doping_per_cm3": [1e+18, 1e+19, 1e+20, 1e+21], "seebeck_coefficient_microvolt_per_K": {"300 K": [521, 325, 145, 45], "600 K": [601, 420, 230, 83], "900 K": [261, 420, 282, 112]}, "seebeck_coefficient_with_scattering_by_density_of_states_microvolt_per_K": {"300 K": [467, 272, 98, 1], "600 K": [547, 356, 166, 24], "900 K": [385, 385, 214, 50]}, "conductivity_over_relaxation_time_1e18_per_ohm_m_s": {"300 K": [0.073, 0.73, 7.0, 51], "600 K": [0.067, 0.64, 6.2, 47], "900 K": [0.29, 0.63, 5.3, 41]}, "undoped_seebeck_coefficient_microvolt_per_K": {"600 K": 346, "900 K": 204}, "undoped_seebeck_coefficient_with_scattering_by_density_of_states_microvolt_per_K": {"600 K": 569, "900 K": 368}, "undoped_conductivity_over_relaxation_time_1e18_per_ohm_m_s": {"600 K": 0.014, "900 K": 0.27}, "undoped_carriers_of_each_sign_per_cm3": {"600 K": 1.6e+17, "900 K": 3.5e+18}, "fermi_level_below_the_valence_band_top_eV": {"300 K": [-0.09, -0.03, 0.05, 0.23], "600 K": [-0.24, -0.12, 0.01, 0.21], "900 K": [-0.32, -0.24, -0.06, 0.19]}, "conductivity_mass_in_electron_masses": {"300 K": [0.38, 0.39, 0.4, 0.55], "600 K": [0.44, 0.44, 0.46, 0.6], "900 K": [0.52, 0.52, 0.53, 0.68]}, "seebeck_mass_in_electron_masses": {"300 K": [1.2, 1.2, 1.3, 1.5], "600 K": [1.3, 1.3, 1.3, 1.4], "900 K": [1.4, 1.4, 1.4, 1.4]}, "highest_power_factor_over_relaxation_time_1e10_W_per_m_K2_s": {"300 K": 15, "600 K": 40, "900 K": 59}, "doping_at_that_power_factor_per_cm3": {"300 K": 1e+20, "600 K": 3e+20, "900 K": 5e+20}, "seebeck_coefficient_at_that_power_factor_microvolt_per_K": {"300 K": 135, "600 K": 143, "900 K": 164}, "gap_of_these_bands_eV": 0.74}, "structure": {"cell": {"a": 6.183}, "sites": [["Bi", "4a", 0.3723, 0.3723, 0.3723], ["Rh", "4a", 0.0205, 0.0205, 0.0205], ["S", "4a", 0.6185, 0.6185, 0.6185]], "relaxed_in": "r²SCAN", "starting_structure": "a calculated one from the Materials Project"}, "ground_state": {"method": "r²SCAN", "program": "dft", "energy_above_hull_meV_per_atom": 0, "magnetic_order": "none"}, "notes_on_the_results": {"notes": ["The bands are r²SCAN's, corrected by a fit to HSE06's own levels at 34 k-points. Near the edges the fit misses a point that is left out of it by about 6 meV, on average.", "The bands have a gap of 0.74 eV, against a gap of 0.46 eV in r²SCAN with spin–orbit coupling.", "Within 0.3 eV of their top, the valence bands have maxima at a point near k = (0.37, 0, 0.32) (12 valleys, with one spin) and at a point near k = (0.35, 0, 0.32) (12 valleys, with one spin, 0.29 eV lower). Here k is in the reciprocal axes of the conventional cell. Valleys with a barrier of under 15 meV between them count as one. Where the coupling parts the spins, a valley that is named for a point may lie beside it.", "The undoped crystal's own electrons and holes change the coefficient by 10 μV/K or more up to 10¹⁸ per cm³ at 600 K and up to 10¹⁹ at 900 K, and the second set's often at heavier doping and lower temperature too. Those values hang on the gap, and on giving electrons and holes the same relaxation time.", "The undoped values hang on the gap, and the coefficient above all on the assumption that electrons and holes have the same relaxation time. At 300 K the gap is too wide for the sums to give them."]}, "run_times": {"this_property": ["r²SCAN+SOC single point with band energies, 10 runs (12 atoms, 5×5×5 k-mesh): from 14 s (bands at 2 k-points) to 48 s (bands at 69 k-points) on 16 vCPUs (AMD EPYC), summing to 4.7 min.", "Gaussian-process model of a hybrid's correction to the bands, 3 runs: 2 to 3 s each on 4 vCPUs (AMD EPYC), summing to 7 s.", "HSE06+SOC single point with band energies, 3 runs (12 atoms, 3×3×3 k-mesh, light settings): from 2.2 min (bands at 9 k-points) to 3.9 min (bands at 12 k-points) on 32 vCPUs (AMD EPYC), summing to 10 min.", "BoltzTraP2, band interpolation and Boltzmann transport (12 atoms, 18 bands, 288 irreducible k-points): 14 s on 4 vCPUs (AMD EPYC).", "BoltzTraP2, band interpolation and search for valleys (12 atoms, 18 bands, 288 irreducible k-points): 8 s on 4 vCPUs (AMD EPYC).", "Together these used 6.6 vCPU-hours."]}}